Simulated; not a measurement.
{"formula": "TaPdAu2", "space_group": "P2_1/m", "property": "orbital make-up of the electronic states", "method": {"name": "r²SCAN, with Löwdin's projections of the states", "program": "our DFT code", "known_error": "In our tests on 61 crystals, our DFT code and VASP agreed within 0.05 eV on a centre and 1 point on a share nine times in ten, but another choice of orbitals often changes a share by 10 to 60% of itself, and typically moves a centre by 0.1 eV, or by 0.3 for an early metal's d and 0.7 for a metal's p."}, "notes": ["Our DFT code projects the states on free atoms' orbitals, made orthogonal by Löwdin's method, and our own script averages over energy, so counts and shares are approximate.", "A shell's centre is the mean energy of the middle 80% of its filled states, over all its element's atoms, and its marks are the means around their 10% and 90% points. Its count includes its share of the bonds, so a formally empty shell has one too.", "Energies are from the Fermi level, and states are counted down to −12 eV, or −17 for Ta 5d. A shell may have gaps between its marks, so its centre is a mean and needn't be a level. Weight in a distant band can pull a mark far out, and the centre too.", "Densities of states are of both spins, and are converged to about 5%, except beside narrow peaks and in dips. Those at the Fermi level are averaged over about 0.1 eV, so beside a steep edge they take in its tail.", "The rest of the states lies in shells that aren't named, such as most elements' outer s, or in no orbital, as between the atoms. Most metals' empty p shells aren't projected on, so their neighbours' counts and shares take in part of that weight.", "These states are calculated without spin–orbit coupling, which would split Au 5d and Ta 5d."], "caution": "The crystal's structure or ground state is in some doubt; see the notes after the results.", "values": {"filled_shells": {"Ta 5d": {"electrons_per_atom": 3.9, "centre_eV": -2.76, "lower_mark_eV": -6.2, "upper_mark_eV": -0.3}, "Pd 4d": {"electrons_per_atom": 9.2, "centre_eV": -3.35, "lower_mark_eV": -5.5, "upper_mark_eV": -1.6}, "Au 5d": {"electrons_per_atom": 9.6, "centre_eV": -4.93, "lower_mark_eV": -6.6, "upper_mark_eV": -2.7}}, "states_at_the_fermi_level_per_eV_per_atom": 0.46, "mean_states_per_eV_per_atom_in_ranges_from_the_fermi_level": {"−1.5 to 0 eV": 0.63, "−0.3 to 0 eV": 0.53, "0 to 0.3 eV": 0.49, "0 to 1.5 eV": 0.47}, "shares_at_the_fermi_level_percent": {"Ta 5d": 55, "Au 5d": 12, "Pd 4d": 12, "the rest": 21}, "states_at_the_fermi_level_per_eV_per_atom_of_its_element": {"Ta 5d": 1.02, "Pd 4d": 0.22, "Au 5d": 0.11}}, "structure": {"cell": {"a": 6.121, "b": 3.726, "c": 6.57, "beta": 115.96}, "sites": [["Ta", "2e", 0.2046, 0.25, 0.1206], ["Pd", "2e", 0.6815, 0.25, 0.1096], ["Au", "2e", 0.4285, 0.25, 0.6203], ["Au", "2e", 0.9487, 0.25, 0.6442]], "relaxed_in": "r²SCAN", "starting_structure": "a calculated one from the Alexandria database"}, "ground_state": {"method": "r²SCAN", "program": "our DFT code", "energy_above_hull_meV_per_atom": 80, "magnetic_order": "antiferromagnetic", "kind_of_order_is_decided_in_this_method": false}, "notes_on_the_results": {"notes": ["Within 1.5 eV of the Fermi level the density of states, per eV and atom and averaged over about 0.1 eV, is highest (0.78) at −0.75 eV. Within 1.5 eV of the Fermi level it is lowest (0.39) at +1.45 eV.", "The remaining notes are on the crystal's structure and ground state.", "The magnetic order is undecided, since the lowest states are too close to rank with confidence. DFT often gives a metal weak moments that the real one lacks, so this one's may not be real."]}, "run_times": {"this_property": ["Our DFT code, r²SCAN single point with density of states (16 atoms, 180 k-points, 1,188-point k-mesh for the density of states, spin-polarised): 3.6 min on 16 vCPUs (AMD EPYC)."]}}